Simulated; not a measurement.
{"formula": "KTl2LaBr6", "space_group": "P2_1/c", "property": "Bader charges", "method": {"name": "r²SCAN+rVV10, with Bader's analysis of the density", "program": "our DFT code", "known_error": "In our tests on over 100 crystals, our DFT code's and VASP's mean charges of an element differed by 0.01 e in the median, and by about 0.3 e at most, in perchlorates, where our DFT code's match a calculation with all the electrons."}, "notes": ["A Bader charge is not an oxidation state: in a salt it's usually smaller, and in an alloy it also counts how the atoms share the space.", "Our own script averages the atoms' charges, and gives any maximum of the density on a bond between two like atoms of a non-metal or metalloid to those atoms.", "The values leave out spin–orbit coupling.", "The remaining notes are on the crystal's structure and ground state.", "Without spin–orbit coupling, the gap in r²SCAN+rVV10 of a halide of Tl or Pb is typically about 10% too narrow.", "With spin–orbit coupling a gap in r²SCAN+rVV10 is usually too narrow, so it needn't be nearer the real one than the gap without."], "structure": {"cell": {"a": 7.573, "b": 8.589, "c": 12.952, "beta": 121.29}, "sites": [["K", "2a", 0, 0, 0], ["Tl", "4e", 0.198, 0.0962, 0.74], ["La", "2d", 0.5, 0, 0.5], ["Br", "4e", 0.1229, 0.1667, 0.4465], ["Br", "4e", 0.2701, 0.7052, 0.4232], ["Br", "4e", 0.4122, 0.0614, 0.2548]], "relaxed_in": "r²SCAN+rVV10", "starting_structure": "a calculated one from the Alexandria database"}, "values": {"mean_charges_e": {"K": 0.84, "Tl": 0.7, "La": 2.01, "Br": -0.71}, "mean_basin_volumes_Å3": {"K": 21.4, "Tl": 32.8, "La": 21.5, "Br": 41.7}}, "ground_state": {"method": "r²SCAN+rVV10", "program": "our DFT code", "energy_above_hull_meV_per_atom": 54, "magnetic_order": "none"}, "run_times": {"this_property": ["Our DFT code, r²SCAN+rVV10 single point with Bader charges (20 atoms, 60 k-points): 24 s on 16 vCPUs (Intel Xeon)."]}}